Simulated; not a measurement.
{"formula": "CrV4Se8", "space_group": "F-43m", "property": "electric field gradients and quadrupole couplings", "method": {"name": "r²SCAN", "program": "dft", "known_error": "In our tests on 74 crystals, none a known magnet or with a U, 83 quadrupole couplings lay typically 10% from the measured ones, but small ones can be far off, and in four salts with nearly degenerate d orbitals Fe's Mössbauer splittings were mostly 1.6 to 3 times too large."}, "notes": ["The gradients are for atoms at rest. Vzz is the tensor's principal value of largest size. A coupling is the size of eQVzz/h, for the isotope's tabulated quadrupole moment Q (Stone, IAEA, INDC(NDS)-0833, 2021). A site's number counts its element's sites in the structure's order.", "The gradients are those of the magnetic state, whose order, uneven filling of the orbitals or slight distortion can give a site a gradient or an asymmetry that the structure's symmetry forbids. Where it makes a site's atoms differ, the largest is given. An NQR line leaves out the hyperfine field of that order, which would split it.", "The remaining notes are on the crystal's structure and ground state.", "Without a U, r²SCAN can turn an insulating sulfide or selenide with moments into a metal, as r²SCAN did GaV₄S₈ in our tests, though most such metals had no gap in HSE06 either.", "r²SCAN can give a metal moments that are too large, or that the real one lacks, and can choose the wrong order."], "caution": "Some of these results are doubtful; see the notes after them.", "structure": {"cell": {"a": 10.324}, "sites": [["Cr", "4a", 0, 0, 0], ["V", "16e", 0.3898, 0.3898, 0.3898], ["Se", "16e", 0.1361, 0.1361, 0.1361], ["Se", "16e", 0.627, 0.627, 0.627]], "relaxed_in": "r²SCAN", "starting_structure": "a calculated one from the Alexandria database"}, "values": {"sites": {"Cr": {"Vzz_1e21_V_per_m2": 0.0}, "V": {"Vzz_1e21_V_per_m2": 0.37, "asymmetry": 0.0, "Vzz_axis": "along ⟨111⟩", "isotope": "51V", "quadrupole_coupling_size_MHz": 0.471, "highest_NQR_line_MHz": 0.101}, "Se1": {"Vzz_1e21_V_per_m2": 2.19, "asymmetry": 0.0}, "Se2": {"Vzz_1e21_V_per_m2": -6.4, "asymmetry": 0.0}}}, "ground_state": {"method": "r²SCAN", "program": "dft", "energy_above_hull_meV_per_atom": 74, "magnetic_order": "ferromagnetic"}, "notes_on_the_results": {"notes": ["Among the atoms of V, Vzz lies along 4 different directions.", "By Löwdin's projections, V's d orbitals hold 3.71 electrons, and dxy + dx²−y² − (dxz + dyz)/2 − dz² is 0.00, with z along the axis of Vzz. These counts move charge from anions to cations, so they compare only between sites with like neighbours, and to about 0.03 electron. A positive imbalance makes Vzz more positive, but uneven p orbitals, which aren't counted, often outweigh it.", "At Se1 and Se2, a coarser mesh of k-points may change the gradient by up to a quarter, or by 0.04 × 10²¹ V/m² where it is small.", "The remaining notes are on the crystal's structure and ground state.", "Another structure of this formula, one from our own calculations in space group C2/m, lies 61 meV per atom below the crystal.", "The Cr and V ions lie on a symmetry axis and, by a rough count from the net moment, may have their d level partly filled, and no run started from a Jahn–Teller distortion that alternates from ion to ion. So r²SCAN could have missed a gap that needs such a distortion, or an order of the orbitals or charges."]}, "run_times": {"this_property": ["r²SCAN single point with electric field gradients (13 atoms, 9×9×9 k-mesh, spin-polarised): 52 s on 16 vCPUs (AMD EPYC).", "r²SCAN single point with electric field gradients (13 atoms, 7×7×7 k-mesh, spin-polarised): 91 s on 4 vCPUs (AMD EPYC).", "r²SCAN single point (13 atoms, 7×7×7 k-mesh, spin-polarised): 92 s on 4 vCPUs (AMD EPYC).", "Together these used 26 vCPU-minutes."]}}